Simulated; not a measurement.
{"formula": "C15H13BrO3S", "space_group": "P2_1", "property": "electric field gradients and quadrupole couplings", "method": {"name": "r²SCAN+rVV10", "program": "dft", "known_error": "In our tests on 74 crystals, 83 quadrupole couplings of various elements lay typically 10% from the measured ones, and within 25% four times in five, though small ones can be far off."}, "notes": ["The gradients are for atoms at rest. Vzz is the tensor's principal value of largest size. A coupling is the size of eQVzz/h, for the isotope's tabulated quadrupole moment Q (Stone, IAEA, INDC(NDS)-0833, 2021). A site's number counts its element's sites in the structure's order.", "Our tests had no ²H. Where water or a CH₃, NH₃ or NH₄ group turns, a measured coupling is an average, and can be far smaller."], "caution": "Some of these results are doubtful; see the notes after them.", "structure": {"cell": {"a": 5.118, "b": 8.983, "c": 14.758, "beta": 94.41}, "sites": [["C", "2a", 0.0142, 0, 0.3704], ["C", "2a", 0.0466, 0.5715, 0.3553], ["C", "2a", 0.0781, 0.6662, 0.1754], ["C", "2a", 0.0878, 0.7234, 0.0888], ["C", "2a", 0.1608, 0.4608, 0.7083], ["C", "2a", 0.2141, 0.1152, 0.362], ["C", "2a", 0.2565, 0.7141, 0.2459], ["C", "2a", 0.2855, 0.2115, 0.2947], ["C", "2a", 0.2769, 0.8293, 0.0703], ["C", "2a", 0.3685, 0.3709, 0.699], ["C", "2a", 0.4041, 0.7761, 0.5908], ["C", "2a", 0.4491, 0.8206, 0.2281], ["C", "2a", 0.4557, 0.8764, 0.1393], ["C", "2a", 0.4712, 0.9817, 0.9632], ["C", "2a", 0.5026, 0.3023, 0.3209], ["H", "2a", 0.0497, 0.1858, 0.966], ["H", "2a", 0.0694, 0.0844, 0.8117], ["H", "2a", 0.0443, 0.4671, 0.3173], ["H", "2a", 0.0809, 0.5478, 0.4274], ["H", "2a", 0.1405, 0.1293, 0.6577], ["H", "2a", 0.1168, 0.5037, 0.7737], ["H", "2a", 0.2436, 0.8306, 0.5517], ["H", "2a", 0.3335, 0.4334, 0.0229], ["H", "2a", 0.4003, 0.3323, 0.631], ["H", "2a", 0.3985, 0.4591, 0.8736], ["H", "2a", 0.4186, 0.8844, 0.7231], ["H", "2a", 0.4417, 1.0071, 0.8911], ["H", "2a", 0.4576, 0.084, 1.0029], ["O", "2a", -0.0028, 0.4374, 0.5553], ["O", "2a", 0.2579, 0.664, 0.3322], ["O", "2a", 0.2717, 0.8788, 0.9827], ["S", "2a", 0.4215, 0.1422, 0.4589], ["Br", "2a", 0.1119, 0.2394, 0.1779]], "relaxed_in": "r²SCAN+rVV10", "starting_structure": "a measured one from the Crystallography Open Database"}, "values": {"sites": {"C1": {"Vzz_1e21_V_per_m2": 3.99, "asymmetry": 0.3}, "C2": {"Vzz_1e21_V_per_m2": 4.8, "asymmetry": 0.18}, "C3": {"Vzz_1e21_V_per_m2": 2.03, "asymmetry": 0.18}, "C4": {"Vzz_1e21_V_per_m2": 2.35, "asymmetry": 0.23}, "C5": {"Vzz_1e21_V_per_m2": 2.13, "asymmetry": 0.52}, "C6": {"Vzz_1e21_V_per_m2": -1.64, "asymmetry": 0.9}, "C7": {"Vzz_1e21_V_per_m2": -3.25, "asymmetry": 0.12}, "C8": {"Vzz_1e21_V_per_m2": -2.84, "asymmetry": 0.93}, "C9": {"Vzz_1e21_V_per_m2": -3.27, "asymmetry": 0.39}, "C10": {"Vzz_1e21_V_per_m2": 4.05, "asymmetry": 0.31}, "C11": {"Vzz_1e21_V_per_m2": -2.69, "asymmetry": 0.5}, "C12": {"Vzz_1e21_V_per_m2": 1.82, "asymmetry": 0.18}, "C13": {"Vzz_1e21_V_per_m2": 1.94, "asymmetry": 0.04}, "C14": {"Vzz_1e21_V_per_m2": 4.33, "asymmetry": 0.05}, "C15": {"Vzz_1e21_V_per_m2": 1.63, "asymmetry": 0.45}, "H1": {"Vzz_1e21_V_per_m2": 2.9, "asymmetry": 0.07, "isotope": "2H", "quadrupole_coupling_size_MHz": 0.201, "highest_NQR_line_MHz": 0.154}, "H2": {"Vzz_1e21_V_per_m2": 2.96, "asymmetry": 0.09, "isotope": "2H", "quadrupole_coupling_size_MHz": 0.205, "highest_NQR_line_MHz": 0.158}, "H3": {"Vzz_1e21_V_per_m2": 2.71, "asymmetry": 0.09, "isotope": "2H", "quadrupole_coupling_size_MHz": 0.187, "highest_NQR_line_MHz": 0.145}, "H4": {"Vzz_1e21_V_per_m2": 2.67, "asymmetry": 0.1, "isotope": "2H", "quadrupole_coupling_size_MHz": 0.185, "highest_NQR_line_MHz": 0.143}, "H5": {"Vzz_1e21_V_per_m2": 2.7, "asymmetry": 0.09, "isotope": "2H", "quadrupole_coupling_size_MHz": 0.187, "highest_NQR_line_MHz": 0.144}, "H6": {"Vzz_1e21_V_per_m2": 2.9, "asymmetry": 0.1, "isotope": "2H", "quadrupole_coupling_size_MHz": 0.201, "highest_NQR_line_MHz": 0.155}, "H7": {"Vzz_1e21_V_per_m2": 2.71, "asymmetry": 0.07, "isotope": "2H", "quadrupole_coupling_size_MHz": 0.188, "highest_NQR_line_MHz": 0.144}, "H8": {"Vzz_1e21_V_per_m2": 2.67, "asymmetry": 0.08, "isotope": "2H", "quadrupole_coupling_size_MHz": 0.185, "highest_NQR_line_MHz": 0.142}, "H9": {"Vzz_1e21_V_per_m2": 2.77, "asymmetry": 0.02, "isotope": "2H", "quadrupole_coupling_size_MHz": 0.192, "highest_NQR_line_MHz": 0.145}, "H10": {"Vzz_1e21_V_per_m2": 2.93, "asymmetry": 0.1, "isotope": "2H", "quadrupole_coupling_size_MHz": 0.203, "highest_NQR_line_MHz": 0.157}, "H11": {"Vzz_1e21_V_per_m2": 2.96, "asymmetry": 0.08, "isotope": "2H", "quadrupole_coupling_size_MHz": 0.204, "highest_NQR_line_MHz": 0.157}, "H12": {"Vzz_1e21_V_per_m2": 2.81, "asymmetry": 0.08, "isotope": "2H", "quadrupole_coupling_size_MHz": 0.194, "highest_NQR_line_MHz": 0.15}, "H13": {"Vzz_1e21_V_per_m2": 2.67, "asymmetry": 0.07, "isotope": "2H", "quadrupole_coupling_size_MHz": 0.184, "highest_NQR_line_MHz": 0.142}, "O1": {"Vzz_1e21_V_per_m2": -16.1, "asymmetry": 0.06, "isotope": "17O", "quadrupole_coupling_size_MHz": 9.94, "highest_NQR_line_MHz": 2.98}, "O2": {"Vzz_1e21_V_per_m2": 17.4, "asymmetry": 0.65, "isotope": "17O", "quadrupole_coupling_size_MHz": 10.8, "highest_NQR_line_MHz": 3.03}, "O3": {"Vzz_1e21_V_per_m2": 17.4, "asymmetry": 0.79, "isotope": "17O", "quadrupole_coupling_size_MHz": 10.8, "highest_NQR_line_MHz": 2.94}, "S": {"Vzz_1e21_V_per_m2": 15.8, "asymmetry": 0.46, "isotope": "33S", "quadrupole_coupling_size_MHz": 26.5, "highest_NQR_line_MHz": 13.7}, "Br": {"Vzz_1e21_V_per_m2": 76.3, "asymmetry": 0.13, "Vzz_axis": "towards a neighbouring C", "isotope": "79Br", "quadrupole_coupling_size_MHz": 569, "highest_NQR_line_MHz": 286}}}, "ground_state": {"method": "r²SCAN+rVV10", "program": "dft", "energy_above_hull_meV_per_atom": 263, "magnetic_order": "none"}, "notes_on_the_results": {"notes": ["Among the atoms of Br, Vzz lies along 2 different directions.", "By Löwdin's projections, Br's p orbital along the axis of Vzz holds 1.19 electrons, and the two across it 1.93 each on average. These counts move charge from anions to cations, so they compare only between sites with like neighbours, and to about 0.03 electron. In our tests such counts followed large changes of a gradient, but not always those of about 10%.", "Where the asymmetry is near 1, Vzz's sign and axis say little.", "The remaining notes are on the crystal's structure and ground state.", "Its volume ends 6% smaller than in the measured structure from which it began. The calculation leaves out thermal and zero-point expansion.", "In our tests on crystals of molecules, so narrow a gap in r²SCAN+rVV10 was typically 25 to 40% narrower than HSE06's, which may itself be too narrow."]}, "run_times": {"this_property": ["r²SCAN+rVV10 single point with electric field gradients (66 atoms, 60 k-points): 42 s on 16 vCPUs (AMD EPYC).", "r²SCAN+rVV10 single point (66 atoms, 60 k-points): 45 s on 16 vCPUs (AMD EPYC).", "Together these used 23 vCPU-minutes."]}}